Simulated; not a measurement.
{"formula": "Cs2NaNpF6", "space_group": "Fm-3m", "property": "band gap", "method": {"name": "HSE06, without phonons or spin–orbit coupling", "program": "dft", "known_error": "We have no test on such magnets, and in our tests on four magnetic dioxides of actinides HSE06 missed the measured gap by 0.3 eV on average."}, "notes": ["The least direct gap is taken within one spin.", "Spin–orbit coupling, which is left out, splits a partly filled f shell, and may change this gap markedly.", "The remaining notes are on the crystal's structure and ground state.", "A partly filled 5f shell has several states in r²SCAN, and a calculation can end in one that is up to 0.1 eV per atom above the lowest, with another gap and another ranking of the magnetic orders.", "The ground state's moments on neptunium are the spins alone, without the orbital moments that spin–orbit coupling brings. The real moments on neptunium, and their order, may be quite different, or they may vanish.", "r²SCAN puts the filled 5f levels of neptunium too high and the empty ones too low, so the real gap may be much wider than r²SCAN's, as it was by 1.5 to 2 eV in our tests of three dioxides.", "r²SCAN can choose the wrong magnetic order, or give one to a crystal that really has none."], "caution": "The crystal's structure or ground state is in some doubt; see the notes after the results.", "values": {"band_gap_eV": 2.92, "gap_type": "indirect, but nearly direct", "valence_top_at": "X", "conduction_bottom_at": "Γ", "least_direct_gap_eV": 2.93, "least_direct_gap_at": "Γ", "band_gap_with_spin_orbit_eV": null}, "structure": {"cell": {"a": 9.226}, "sites": [["Cs", "8c", 0.25, 0.25, 0.25], ["Na", "4a", 0, 0, 0], ["Np", "4b", 0.5, 0.5, 0.5], ["F", "24e", 0.2501, 0, 0]], "relaxed_in": "r²SCAN", "starting_structure": "a calculated one from the Alexandria database"}, "ground_state": {"method": "r²SCAN", "program": "dft", "energy_above_hull_meV_per_atom": 16, "band_gap_eV": 1.9, "band_gap_with_spin_orbit_eV": 1.5, "magnetic_order": "ferromagnetic", "kind_of_order_is_decided_in_this_method": false}, "notes_on_the_results": {"notes": ["Both edges belong to the majority spin.", "HSE06 with spin–orbit coupling isn't set up here for magnets. The change that the coupling makes in r²SCAN would leave a gap of 2.52 eV, but what it does to this partly filled shell there needn't hold in HSE06.", "The remaining notes are on the crystal's structure and ground state.", "The magnetic order is undecided, since the lowest states are too close to rank with confidence.", "A distortion to a lower symmetry strains the crystal by up to 1.3% and shifts atoms by up to 0.05 Å, which is averaged out in the structure that is given."]}, "run_times": {"this_property": ["HSE06 single point with band energies, 2 runs (10 atoms, 50 k-points, bands at 3 k-points, spin-polarised): 2.2 to 3.6 min each on 16 vCPUs (AMD EPYC).", "PBEsol+U single point, 2 runs (10 atoms, 16 k-points, spin-polarised): 5 to 6 s each on 4 vCPUs (AMD EPYC).", "PBEsol+U search for the lowest filling of the orbitals (10 atoms, 16 k-points, spin-polarised, light settings): 5 s on 4 vCPUs (AMD EPYC).", "Together these used 94 vCPU-minutes."]}}